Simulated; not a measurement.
{"formula": "Sb3AsS6", "space_group": "Pmc2_1", "property": "orbital make-up of the electronic states", "method": {"name": "r²SCAN+rVV10, with Löwdin's projections of the states", "program": "our DFT code", "known_error": "In our tests on 61 crystals, our DFT code and VASP agreed within 0.05 eV on a centre and 1 point on a share nine times in ten, but another choice of orbitals often changes a share by 10 to 60% of itself, and typically moves a centre by 0.1 eV, or by 0.3 for an early metal's d and 0.7 for a metal's p."}, "notes": ["Our DFT code projects the states on free atoms' orbitals, made orthogonal by Löwdin's method, and our own script averages over energy, so counts and shares are approximate.", "A shell's centre is the mean energy of the middle 80% of its filled states, over all its element's atoms, and its marks are the means around their 10% and 90% points. Its count includes its share of the bonds, so a formally empty shell has one too.", "Energies are from the valence-band top, and states are counted down to −17 eV. A shell may have gaps between its marks, so its centre is a mean and needn't be a level. Weight in a distant band can pull a mark far out, and the centre too.", "The shares of the highest filled and the lowest empty state are means over any states that are degenerate with them. Those within 0.3 eV can differ, since a flatter band nearby can outweigh that state.", "The rest of the states lies in shells that aren't named, such as most elements' outer s, or in no orbital, as between the atoms.", "These states are calculated without spin–orbit coupling, which would split Sb 5p.", "The remaining notes are on the crystal's structure and ground state.", "Without spin–orbit coupling, a narrow gap in r²SCAN+rVV10 of a compound of Sb, Te, Hg or Tl can be too wide as well as too narrow."], "values": {"filled_shells": {"Sb 5s": {"electrons_per_atom": 1.9, "centre_eV": -8.08, "lower_mark_eV": -13.4, "upper_mark_eV": -1.1}, "Sb 5p": {"electrons_per_atom": 2.4, "centre_eV": null, "lower_mark_eV": null, "upper_mark_eV": -1.5}, "As 4s": {"electrons_per_atom": 1.9, "centre_eV": -10.19, "lower_mark_eV": -14.9, "upper_mark_eV": -2.1}, "As 4p": {"electrons_per_atom": 2.6, "centre_eV": null, "lower_mark_eV": null, "upper_mark_eV": -1.7}, "S 3p": {"electrons_per_atom": 4.5, "centre_eV": -2.7, "lower_mark_eV": -6.3, "upper_mark_eV": -0.6}}, "shares_within_0.3_eV_of_the_valence_band_top_percent": {"S 3p": 75, "Sb 5s": 14, "Sb 5p": 6, "As 4p": 2, "As 4s": 1, "the rest": 3}, "shares_within_0.3_eV_of_the_conduction_band_bottom_percent": {"As 4p": 44, "S 3p": 20, "Sb 5p": 16, "Sb 5s": 2, "As 4s": 1, "the rest": 18}, "shares_of_the_highest_filled_state_percent": {"S 3p": 73, "Sb 5s": 16, "Sb 5p": 6, "As 4p": 1, "As 4s": 1, "the rest": 3}, "shares_of_the_lowest_empty_state_percent": {"As 4p": 44, "Sb 5p": 18, "S 3p": 16, "Sb 5s": 1, "As 4s": 1, "the rest": 20}}, "structure": {"cell": {"a": 3.766, "b": 11.061, "c": 11.528}, "sites": [["Sb", "2a", 0, 0.0827, 0], ["Sb", "2a", 0, 0.2861, 0.3198], ["Sb", "2b", 0.5, 0.2232, 0.6129], ["As", "2b", 0.5, 0.4296, 0.9162], ["S", "2a", 0, 0.0628, 0.6706], ["S", "2a", 0, 0.3148, 0.8452], ["S", "2a", 0, 0.3834, 0.512], ["S", "2b", 0.5, 0.1324, 0.4167], ["S", "2b", 0.5, 0.1965, 0.0947], ["S", "2b", 0.5, 0.4495, 0.257]], "relaxed_in": "r²SCAN+rVV10", "starting_structure": "a calculated one from the Materials Project"}, "ground_state": {"method": "r²SCAN+rVV10", "program": "our DFT code", "energy_above_hull_meV_per_atom": 20, "magnetic_order": "none"}, "notes_on_the_results": {"notes": ["Part of Sb 5p lies far down, among the s bands, which pull its lower mark down to −12.5 eV, and can pull its centre too, which comes out at −4.48 eV, so neither is given as a value.", "Part of As 4p lies far down, among the s bands, which pull its lower mark down to −12.2 eV, and can pull its centre too, which comes out at −4.66 eV, so neither is given as a value."]}, "run_times": {"this_property": ["Our DFT code, r²SCAN+rVV10 single point with density of states (20 atoms, 63 k-points, 375-point k-mesh for the density of states): 62 s on 16 vCPUs (AMD EPYC)."]}}